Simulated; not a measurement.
{"formula": "Ba2UO2(PO4)2", "space_group": "P-1", "property": "refractive index and optical absorption", "method": {"name": "r²SCAN by independent particles, moved to HSE06's gap, without excitons, local fields, phonons or spin–orbit coupling", "program": "dft", "known_error": "In our tests on 54 crystals with direct gaps over 1.2 eV, it missed the refractive index measured below the gap by 3% on average, while Abbe numbers were about a quarter too high, and absorption near the edge was often only half the measured."}, "notes": ["The onsets share the error of HSE06's gap.", "Coordinates of k are in the reciprocal axes of the conventional cell.", "The remaining notes are on the crystal's structure and ground state.", "Where empty 5f levels set the gap, that in r²SCAN can be far narrower than a hybrid functional's, and we haven't tested it against measurement.", "With spin–orbit coupling a gap in r²SCAN is usually too narrow, so it needn't be nearer the real one than the gap without."], "caution": "Some of these results are doubtful; see the notes after them.", "structure": {"cell": {"a": 6.755, "b": 8.674, "c": 9.163, "alpha": 105.51, "beta": 94.42, "gamma": 110.27}, "sites": [["Ba", "2i", 0.15, 0.0455, 0.2609], ["Ba", "2i", 0.1844, 0.5803, 0.8066], ["U", "2i", 0.4974, 0.7462, 0.2876], ["P", "2i", 0.2089, 0.821, 0.5298], ["P", "2i", 0.2258, 0.3086, 0.0364], ["O", "2i", 0.0019, 0.8086, 0.9617], ["O", "2i", 0.0572, 0.7212, 0.6154], ["O", "2i", 0.1426, 0.7391, 0.3517], ["O", "2i", 0.2071, 0.008, 0.5735], ["O", "2i", 0.2471, 0.5017, 0.1016], ["O", "2i", 0.2546, 0.2855, 0.8656], ["O", "2i", 0.3934, 0.2733, 0.1268], ["O", "2i", 0.4421, 0.834, 0.5619], ["O", "2i", 0.4133, 0.388, 0.6269], ["O", "2i", 0.4298, 0.8676, 0.1735]], "relaxed_in": "r²SCAN", "starting_structure": "a measured one from the Crystallography Open Database"}, "values": {"refractive_index_at_long_wavelengths": 1.72, "electronic_permittivity": 2.96, "refractive_index_at_589_nm": 1.75, "refractive_index_at_589_nm_by_polarisation": {"at 50° from a": 1.72, "at 38° from c": 1.73, "at 25° from b": 1.79}, "birefringence_at_long_wavelengths": 0.072, "birefringence_at_589_nm": 0.067, "abbe_number": 39, "onset_of_direct_absorption_at_1_per_μm_eV": 4.24, "onset_above_band_gap_eV": 0.02, "onset_of_direct_absorption_at_10_per_μm_eV": 4.65, "direct_absorption_at_589_nm_per_μm": 0, "efficiency_of_an_ideal_solar_cell_0.5_μm_thick_by_direct_absorption_percent": 0.0}, "ground_state": {"method": "r²SCAN", "program": "dft", "energy_above_hull_meV_per_atom": 0, "magnetic_order": "none"}, "notes_on_the_results": {"notes": ["Every transition is moved up by 1.71 eV, which makes the least direct gap 4.23 eV, as in HSE06. That is also its band gap, to within 0.02 eV.", "The transition across r²SCAN's least direct gap, at the zone-boundary point k = (0.5, 0, 0), is weak: its Kane energy 2|p|²/m is 0.01 eV, as a mean over polarisations. That is summed over the 2 transitions within about 0.03 eV of the lowest. No transition at that point up to 3.0 eV higher has a mean Kane energy of 1 eV.", "Some polarisation reaches 1 per μm at 4.23 eV, and at 4.53 eV all of them do, a spread of 0.30 eV. The first polarisation lies at 46° from b and the last at 34° from b, 75° apart. In between, the strongest absorption falls back to 1.2 per μm, at 4.36 eV.", "Up to 11 eV, the mean ε₂, smoothed, has peaks of 1.5 at 4.8 eV, 0.79 at 6.5 eV, 0.94 at 8.3 eV and 1.8 at 9.5 eV.", "With an empty 5f shell, the real absorption can begin far under HSE06's gap. UO₃'s begins about 1 eV under it (Wei et al., Chem. Sci. 16, 6744, 2025), and uranyl salts absorb from 2.5 eV (Skrodzki et al., Sci. Rep. 8, 11629, 2018), though our HSE06 gives UO₂F₂ a gap of 5.0 eV. If p, d or f levels of uranium form a band edge, spin–orbit coupling mixes them, which can brighten a weak or forbidden transition, though not one that parity forbids, and can shrink the spread between polarisations. r²SCAN misplaces the f levels of uranium, so the transitions from or to them are unreliable.", "Spin–orbit coupling, which is left out, narrows the least direct gap by 0.23 eV, and may move the onsets by as much.", "A uranyl group also absorbs light from about 2.5 eV (Skrodzki et al., 2018, Sci. Rep. 8, 11629), by an excitation within the group, which a band gap leaves out."]}, "run_times": {"this_property": ["HSE06 single point with band energies (30 atoms, 36 k-points, bands at 6 k-points): 6.8 min on 32 vCPUs (AMD EPYC).", "r²SCAN single point with independent-particle optics, 2 runs (30 atoms, 48 k-points): 30 s (1 k-point for the optics, 94 empty bands) and 12 min (142 empty bands) on 16 vCPUs (AMD EPYC).", "Together these used 7.0 vCPU-hours."]}}